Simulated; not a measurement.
{"formula": "SrYInCl6", "space_group": "P-31c", "property": "Bader charges", "method": {"name": "r²SCAN+rVV10, with Bader's analysis of the density", "program": "our DFT code", "known_error": "In our tests on over 100 crystals, our DFT code's and VASP's mean charges of an element differed by 0.01 e in the median, and by about 0.3 e at most, in perchlorates, where our DFT code's match a calculation with all the electrons."}, "notes": ["A Bader charge is not an oxidation state: in a salt it's usually smaller, and in an alloy it also counts how the atoms share the space.", "Our own script averages the atoms' charges, and gives any maximum of the density on a bond between two like atoms of a non-metal or metalloid to those atoms.", "The remaining notes are on the crystal's structure and ground state.", "The gap of a halide in r²SCAN+rVV10 is typically 25 to 35% too narrow, by our tests."], "structure": {"cell": {"a": 7.307, "c": 12.51}, "sites": [["Sr", "2c", "1/3", "2/3", 0.25], ["Y", "2d", "2/3", "1/3", 0.25], ["In", "2b", 0, 0, 0], ["Cl", "12i", 0.0251, 0.3811, 0.6298]], "relaxed_in": "r²SCAN+rVV10", "starting_structure": "a calculated one from the Alexandria database"}, "values": {"mean_charges_e": {"Sr": 1.63, "Y": 2.18, "In": 0.84, "Cl": -0.78}, "mean_basin_volumes_Å3": {"Sr": 19.1, "Y": 13.9, "In": 31.9, "Cl": 36.2}}, "ground_state": {"method": "r²SCAN+rVV10", "program": "our DFT code", "energy_above_hull_meV_per_atom": 60, "magnetic_order": "none"}, "notes_on_the_results": {"notes": ["The basins leave out 3% of the cell, where the density is under 0.001 electrons per bohr³."]}, "run_times": {"this_property": ["Our DFT code, r²SCAN+rVV10 single point with Bader charges (18 atoms, 75 k-points): 7 s on 16 vCPUs (AMD EPYC)."]}}